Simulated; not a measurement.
{"property": "formation energy and charge levels of a defect in a 2D semiconductor or insulator", "host": "monolayer ZrS₂ (1T)", "formula": "ZrS2", "defect": "an adatom of Cr", "symbol": "Cr_ad", "series": ["Adatoms on monolayer ZrS₂, with what is put in changing", "Monolayers with Cr as an adatom, with the host changing"], "method": "Plane-wave PAW DFT in our DFT code, on a free-standing monolayer that repeats only in its plane, with no symmetry and no vibrations. r²SCAN+rVV10 made 107 rough relaxations in a cell of 36 sites at one k-point, from different sites, remade bonds, random moves and net spins, and from the lowest neutral shapes among 120 relaxations in a learned potential. The search had no starts from the learned potential PET-MAD. In 3,051 other cases its starts gave a neutral form over 0.1 eV (4% of a typical gap) below the other first starts' in 1.0%, and such a form of another defect in 2.4%. That test covered only neutral states. r²SCAN+rVV10 relaxed the lowest few at each charge in the main cell of 108 sites at Γ, and HSE06, which has no dispersion here, relaxed the lowest few of those, and each charge's shape at the next. r²SCAN+rVV10 also tried HSE06's lowest. rev-vdW-DF2 relaxed only r²SCAN+rVV10's lowest, or failing that HSE06's. Each of these three functionals has its own lattice, which is held. Forces were brought under 0.025 eV/Å. The charges from −2 to +2 were tried. The screened hybrid is a single point on HSE06's structure. It is r²SCAN with a share of exact exchange that follows the sheet's calculated screening, from 9% at short range to 100% at long range. Spin–orbit coupling is only in the values that name it, which are single points with any moment along the normal. Each listed charge's lowest state in the main cell was tested by our DFT code's search for lower electronic states. A charged cell is corrected to a lone defect by our own form of the dielectric-slab correction (after Komsa and others, Phys. Rev. X 4, 031044), with r²SCAN+rVV10's static polarisabilities and the far atoms' potentials.", "lab_check_and_known_error": "This kind missed its lab check for levels, sites and ionisation energies, and passed it for the type of doping. The levels were measured by tunnelling in Mo and W dichalcogenides on substrates, while these sheets are free, and are themselves uncertain by 0.1 to 0.35 eV. With spin–orbit shifts added, HSE06's one-electron levels missed 21 measured depths by 0.30 eV on average (14% of the gap, against a mark of 10%), mostly by being shallower, and ordered 87% of clearly different pairs rightly. Its charge transition levels missed 12 by 0.29 eV (15%), the screened hybrid's by 0.27 (14%), and both ordered only 55% rightly. HSE06 had the measured type of doping in 24 of 26 cases, and the site, shape or spin in 10 of 14, some of them measured on thicker crystals, and two hosts' ionisation energies missed by 3% on average. Before doubtful measurements were set aside those were 25 of 29, 10 of 15 and, for three hosts, 6%. No formation energy was checked against a measurement. In r²SCAN+rVV10, and mostly in Mo and W dichalcogenides, a cell about twice as large moved formation energies and levels by 0.02 eV on average (under 1% of the mean energy or gap), though a shallow carrier's can move by 0.2. In that functional VASP repeated 49 formation energies to 0.02 eV on average (0.7% of their mean size), and 99 levels to under 0.01 eV (0.3% of the gap). In 59 cases from across this kind, a search with three times the starts found an HSE06 state that was over 0.1 eV lower (4% of a typical gap) at 10 of 195 charges, by up to 0.85 eV, though at none in a Mo or W dichalcogenide.", "definitions": "A defect counts as named while its guests stay near their sites and no other atom leaves its own by most of a bond. Other defects of the same atoms, such as swaps, weren't searched in full. Charge transition levels are thermodynamic, between the lowest shapes and spins found at each charge, and include the weakly screened energy of charging a sheet in vacuum. Of the band gaps, only the screened hybrid's and G₀W₀'s have that energy too, so a level just beyond another method's edge (a negative depth) can be inside a free sheet's gap. The screened hybrid's depths can be a few tenths of an eV too large, as its gap is mostly wider than G₀W₀'s and lacks spin–orbit coupling. A substrate or a dielectric would narrow the gap, and make donors and acceptors shallower. A carrier spreads over the cell if its mean weight on the outer half of the atoms is over 60% of that on all. A charge that is only such a carrier isn't counted, and a method that doesn't hold a charge has no value for its levels. A defect that is positive at mid-gap acts as a donor, and one that is negative as an acceptor, while a neutral one may still be a deep trap. There two charges are given where a level lies within 0.1 eV, and a neutral defect's spread carrier counts as given up. The screening length is 2π times the in-plane polarisability. One-electron levels are Kohn–Sham eigenvalues above that method's valence band, aligned by the far atoms with no charge correction. They're among the ten bands on either side of the last filled one, less those that spread over the cell. Without spin or spin–orbit coupling each holds two electrons. HSE06's solid reservoirs have r²SCAN+rVV10's cells, which are scaled to its own minimum unless they hold layers, chains or molecules. In a limit that is rich in one of the host's elements, the monolayer sets the other's, and no further compound is considered. A method in which the monolayer is unstable against its elements has no such limits. Heights count from the bent sheet, and nearest atoms are in Å from the defect's middle, with z along the normal. Moments are Hirshfeld's. A small v is a vacancy.", "notes": ["The functionals differ over magnetic metals, and HSE06 suits them least, so formation energies from metallic Cr are less sure, though the levels don't rest on that. In HSE06, r²SCAN+rVV10 and rev-vdW-DF2 that metal has 3.2, 2.4 and 0.7 μB, and a cohesion of 2.8, 3.7 and 4.3 eV an atom.", "Cr_ad(-1) has opposed moments in HSE06, which favours them, so it may be a broken-symmetry stand-in for the true spin state. Its largest moment is 4.0 μB there, and 3.8 in r²SCAN+rVV10.", "Cr_ad(-2) has opposed moments in HSE06, which favours them, so it may be a broken-symmetry stand-in for the true spin state. Its largest moment is 3.9 μB there, and 3.6 in r²SCAN+rVV10.", "The charge +3 wasn't tried, and may be stable too.", "In HSE06 the charge -1 is stable over less than 0.15 eV, which is within the method's error.", "In the screened hybrid the charge -2 is stable over less than 0.15 eV, which is within the method's error."], "host_values": {"lattice_constants_Å": {"HSE06": [3.678], "r²SCAN+rVV10": [3.678], "rev-vdW-DF2": [3.664]}, "bonds_in_HSE06_Å": {"Zr–S": [2.56]}, "band_gap_eV": {"HSE06": 2.05, "screened hybrid": 2.86, "r²SCAN+rVV10": 1.54, "rev-vdW-DF2": 1.14, "r²SCAN+rVV10 with spin–orbit coupling": 1.49, "G₀W₀ from r²SCAN, on HSE06's structure": 2.77}, "valence_band_from_the_vacuum_eV": {"HSE06": -7.11, "screened hybrid": -7.51, "r²SCAN+rVV10": -6.8, "rev-vdW-DF2": -6.59, "r²SCAN+rVV10 with spin–orbit coupling": -6.76}, "static_screening_length_in_r²SCAN+rVV10_Å": 122.3, "carriers_trapped_by_the_perfect_sheet": {"about": "In the same cells and methods, the sheet with no defect was searched for a pair of holes or of electrons that traps itself, from joined atoms and broken bonds, and in HSE06 for a single carrier, from a few distortions. A positive depth means that they are lower trapped than in the band, and a negative one that the state is metastable. No barrier to trapping was calculated, and none of this was checked against a measurement.", "states": [{"carriers": "two holes", "structure_in_HSE06": "Of the host's atoms, these have drawn together: S–S from 3.68 to 2.08 Å. Of the host's atoms, these have drawn apart: S–Zr from 2.56 to 3.67 Å (×2). The sheet bends by 0.3 Å across the cell.", "transition": "(+2/0)", "above_the_valence_band_eV": {"HSE06": -0.04, "screened hybrid": 0.24, "r²SCAN+rVV10": -0.44}}]}, "formation_energy_eV_per_formula_unit": {"HSE06": -5.29, "r²SCAN+rVV10": -5.19, "rev-vdW-DF2": -4.7}}, "formation_energy_when_neutral_eV": {"from bcc Cr": {"HSE06": 0.65, "r²SCAN+rVV10": 0.95, "rev-vdW-DF2": 1.28}}, "energy_released_as_the_free_neutral_atom_joins_the_sheet_eV": {"HSE06": 2.15, "r²SCAN+rVV10": 2.8, "rev-vdW-DF2": 3.05}, "charge_with_the_Fermi_level_at_mid_gap": {"HSE06": "+1", "screened hybrid": "+1", "r²SCAN+rVV10": "+1", "rev-vdW-DF2": "+1"}, "charges_stable_within_the_gap": {"HSE06": [2, 1, 0, -1], "screened hybrid": [2, 1, 0, -1, -2]}, "charge_transition_levels": [{"transition": "(+2/+1)", "from_the_vacuum_eV": {"HSE06": -6.41, "screened hybrid": -6.5, "r²SCAN+rVV10": -6.5, "rev-vdW-DF2": -6.51, "r²SCAN+rVV10 with spin–orbit coupling": -6.5}, "above_the_valence_band_eV": {"HSE06": 0.7, "screened hybrid": 1.01, "r²SCAN+rVV10": 0.3, "rev-vdW-DF2": 0.09, "r²SCAN+rVV10 with spin–orbit coupling": 0.26}, "below_the_conduction_band_eV": {"HSE06": 1.36, "screened hybrid": 1.85, "r²SCAN+rVV10": 1.24, "rev-vdW-DF2": 1.05, "r²SCAN+rVV10 with spin–orbit coupling": 1.24}}, {"transition": "(+1/0)", "from_the_vacuum_eV": {"HSE06": -5.37, "screened hybrid": -5.41, "r²SCAN+rVV10": -5.52, "rev-vdW-DF2": -5.73, "r²SCAN+rVV10 with spin–orbit coupling": -5.52}, "above_the_valence_band_eV": {"HSE06": 1.74, "screened hybrid": 2.09, "r²SCAN+rVV10": 1.28, "rev-vdW-DF2": 0.86, "r²SCAN+rVV10 with spin–orbit coupling": 1.24}, "below_the_conduction_band_eV": {"HSE06": 0.32, "screened hybrid": 0.76, "r²SCAN+rVV10": 0.26, "rev-vdW-DF2": 0.27, "r²SCAN+rVV10 with spin–orbit coupling": 0.26}}, {"transition": "(0/-1)", "caution": "Some of these results are doubtful; see the notes after them.", "from_the_vacuum_eV": {"HSE06": -5.06, "screened hybrid": -5.1, "r²SCAN+rVV10": -5.2, "rev-vdW-DF2": -5.41, "r²SCAN+rVV10 with spin–orbit coupling": -5.2}, "above_the_valence_band_eV": {"HSE06": 2.05, "screened hybrid": 2.4, "r²SCAN+rVV10": 1.6, "rev-vdW-DF2": 1.18, "r²SCAN+rVV10 with spin–orbit coupling": 1.56}, "below_the_conduction_band_eV": {"HSE06": 0.01, "screened hybrid": 0.45, "r²SCAN+rVV10": -0.07, "rev-vdW-DF2": -0.04, "r²SCAN+rVV10 with spin–orbit coupling": -0.07}, "notes_on_the_results": {"caution": ["The defect overlaps its images, so this value depends on the cell's size. In r²SCAN+rVV10 it moves by +0.16 eV from Γ to the zone's boundary."]}}, {"transition": "(-1/-2)", "from_the_vacuum_eV": {"HSE06": -4.74, "screened hybrid": -4.77, "r²SCAN+rVV10": -4.86, "rev-vdW-DF2": -5.08, "r²SCAN+rVV10 with spin–orbit coupling": -4.86}, "above_the_valence_band_eV": {"HSE06": 2.37, "screened hybrid": 2.74, "r²SCAN+rVV10": 1.94, "rev-vdW-DF2": 1.51, "r²SCAN+rVV10 with spin–orbit coupling": 1.9}, "below_the_conduction_band_eV": {"HSE06": -0.32, "screened hybrid": 0.12, "r²SCAN+rVV10": -0.41, "rev-vdW-DF2": -0.38, "r²SCAN+rVV10 with spin–orbit coupling": -0.41}}], "agreement_of_the_methods": "HSE06, r²SCAN+rVV10 and rev-vdW-DF2 agree on the sign of the formation energy from the elements, and span 0.63 eV, or 49% of the largest. HSE06, screened hybrid, r²SCAN+rVV10 and rev-vdW-DF2 agree on its charge at mid-gap. From the vacuum, the 4 functionals' (+2/+1) levels span 0.10 eV, or 5% of HSE06's gap. From the vacuum, the 4 functionals' (+1/0) levels span 0.36 eV, or 18% of HSE06's gap. From the vacuum, the 4 functionals' (0/-1) levels span 0.35 eV, or 17% of HSE06's gap. From the vacuum, the 4 functionals' (-1/-2) levels span 0.34 eV, or 17% of HSE06's gap.", "states": [{"charge": 2, "method": "HSE06", "net_spin_μB": 4, "structure": "One Cr lies 1.13 Å beyond the sheet's outer plane of atoms, in line with a site of S on the sheet's far side along the normal, with 3 S at 2.31 and 2.36 (×2) Å and 3 Zr at 3.46 and 3.51 (×2) Å. The sheet bends by 0.2 Å across the cell.", "largest_moments_μB": ["Cr 3.74", "S 0.06", "S 0.06"], "Bader_charges_e": ["Cr +1.25"], "one_electron_levels_in_the_gap_eV": {"HSE06": ["0.04: up, filled, 81% on S, 13% on Cr, 6% on Zr", "1.79: up, empty, 55% on Cr, 28% on S, 18% on Zr"], "r²SCAN+rVV10 with spin–orbit coupling": ["0.38: filled", "0.90: empty"]}, "charge_correction_eV": 2.0, "nearest_atoms": ["Cr 0.00 0.00 2.42", "S 1.76 1.01 1.31", "S -1.79 1.08 1.32", "S 0.04 -2.09 1.32", "Zr -1.89 -1.09 -0.27", "Zr -0.01 2.20 -0.31", "Zr 1.90 -1.11 -0.31"], "next_states_found": [{"higher_by_eV": {"HSE06": 0.12}, "net_spin_μB": 4, "structure": "One Cr lies 1.25 Å beyond the sheet's outer plane of atoms, in line with a site of Zr along the normal, with 3 S at 2.31, 2.38 and 2.41 Å and 1 Zr at 3.09 Å. The sheet bends by 0.2 Å across the cell."}]}, {"charge": 1, "method": "HSE06", "net_spin_μB": 5, "structure": "One Cr lies 1.01 Å beyond the sheet's outer plane of atoms, in line with a site of S on the sheet's far side along the normal, with 3 S at 2.39 Å and 3 Zr at 3.29 Å.", "largest_moments_μB": ["Cr 4.22", "S 0.09", "S 0.09", "S 0.09", "Zr 0.08", "Zr 0.07", "Zr 0.07"], "Bader_charges_e": ["Cr +0.95"], "one_electron_levels_in_the_gap_eV": {"HSE06": ["0.04 (×2): up, filled, 60% on Cr, 34% on S, 6% on Zr", "0.55 (×2): up, filled, 54% on Cr, 37% on S, 9% on Zr"], "r²SCAN+rVV10 with spin–orbit coupling": ["0.07: filled", "0.20 (×2): filled", "0.65 (×2): filled"]}, "charge_correction_eV": 0.53, "nearest_atoms": ["Cr 0.00 0.00 2.44", "S 0.00 -2.18 1.47", "S -1.88 1.09 1.47", "S 1.89 1.09 1.47", "Zr -1.88 -1.08 -0.03", "Zr 1.88 -1.08 -0.04", "Zr 0.00 2.17 -0.04", "S 0.00 0.00 -1.40"]}, {"charge": 0, "method": "HSE06", "net_spin_μB": 4, "structure": "One Cr lies 0.94 Å beyond the sheet's outer plane of atoms, in line with a site of S on the sheet's far side along the normal, with 3 S at 2.35 (×2) and 2.38 Å and 3 Zr at 3.16 and 3.24 (×2) Å.", "largest_moments_μB": ["Cr 4.11", "Zr -0.16", "S 0.09", "Zr -0.07", "Zr -0.07", "S 0.06", "S 0.06"], "Bader_charges_e": ["Cr +0.93"], "one_electron_levels_in_the_gap_eV": {"HSE06": ["0.00: up, filled, 53% on Cr, 40% on S, 6% on Zr", "0.52 (×2): up, filled, 51% on Cr, 38% on S, 10% on Zr", "1.65: down, filled, 59% on Zr, 37% on S"], "r²SCAN+rVV10 with spin–orbit coupling": ["0.00: filled", "0.17 (×2): filled", "0.63 (×2): filled", "1.35: filled"]}, "nearest_atoms": ["Cr 0.00 0.00 2.39", "S 1.86 1.13 1.51", "S -0.05 -2.18 1.51", "S -1.91 1.10 1.50", "Zr 1.83 -1.06 0.04", "Zr -0.02 2.17 -0.01", "Zr -1.89 -1.07 -0.01", "S -0.02 0.01 -1.38"], "next_states_found": [{"higher_by_eV": {"HSE06": 0.08}, "net_spin_μB": 6, "structure": "One Cr lies 0.98 Å beyond the sheet's outer plane of atoms, in line with a site of S on the sheet's far side along the normal, with 3 S at 2.37 Å and 3 Zr at 3.27 Å."}, {"higher_by_eV": {"HSE06": 0.27}, "net_spin_μB": 6, "structure": "One Cr lies 1.32 Å beyond the sheet's outer plane of atoms, in line with a site of Zr along the normal, with 3 S at 2.46 Å and 1 Zr at 2.99 Å."}]}, {"charge": -1, "method": "HSE06", "net_spin_μB": 3, "structure": "One Cr lies 0.88 Å beyond the sheet's outer plane of atoms, in line with a site of S on the sheet's far side along the normal, with 3 S at 2.32 and 2.35 (×2) Å and 3 Zr at 3.13 (×2) and 3.18 Å.", "largest_moments_μB": ["Cr 3.99", "Zr -0.20", "Zr -0.20", "Zr -0.17", "Zr -0.07", "Zr -0.07", "S 0.06"], "Bader_charges_e": ["Cr +0.89"], "one_electron_levels_in_the_gap_eV": {"HSE06": ["0.00: up, filled, 50% on Cr, 43% on S, 7% on Zr", "0.53 (×2): up, filled, 50% on Cr, 38% on S, 12% on Zr", "1.60 (×2): down, filled, 58% on Zr, 36% on S, 5% on Cr", "1.99: down, empty, 59% on Zr, 39% on S"], "r²SCAN+rVV10 with spin–orbit coupling": ["0.16 (×2): filled", "0.62 (×2): filled", "1.32 (×2): filled", "1.40: empty"]}, "charge_correction_eV": 0.35, "nearest_atoms": ["Cr 0.00 0.00 2.35", "S 1.89 1.09 1.55", "S -1.93 1.06 1.55", "S -0.04 -2.20 1.55", "Zr 1.82 -1.07 0.05", "Zr -0.02 2.12 0.05", "Zr -1.87 -1.08 0.02", "S -0.02 -0.01 -1.38"]}, {"charge": -2, "method": "HSE06", "net_spin_μB": 2, "structure": "One Cr lies 0.84 Å beyond the sheet's outer plane of atoms, in line with a site of S on the sheet's far side along the normal, with 3 S at 2.32 Å and 3 Zr at 3.08 Å.", "largest_moments_μB": ["Cr 3.86", "Zr -0.23", "Zr -0.23", "Zr -0.23", "Zr -0.16", "Zr -0.16", "Zr -0.16"], "Bader_charges_e": ["Cr +0.85"], "one_electron_levels_in_the_gap_eV": {"HSE06": ["0.03 (×2): up, filled, 52% on Cr, 40% on S, 8% on Zr", "0.59 (×2): up, filled, 51% on Cr, 35% on S, 13% on Zr", "1.54: down, filled, 57% on Zr, 37% on S, 6% on Cr", "1.59 (×2): down, filled, 59% on Zr, 36% on S, 6% on Cr"], "r²SCAN+rVV10 with spin–orbit coupling": ["0.20 (×2): filled", "0.68 (×2): filled", "1.27 (×3): filled"]}, "charge_correction_eV": 1.61, "nearest_atoms": ["Cr 0.00 0.00 2.31", "S 1.90 1.10 1.56", "S 0.00 -2.20 1.57", "S -1.90 1.10 1.57", "Zr 1.82 -1.05 0.05", "Zr -1.82 -1.05 0.05", "Zr 0.00 2.10 0.05", "S 0.00 0.00 -1.42"]}], "lowest_neutral_shapes_of_the_search": [{"method": "r²SCAN+rVV10, roughly, in the small cell", "above_the_lowest_eV": 0.0, "net_spin_μB": 4, "structure": "One Cr lies 0.83 Å beyond the sheet's outer plane of atoms, in line with a site of S on the sheet's far side along the normal, with 3 S at 2.30 (×2) and 2.33 Å and 3 Zr at 3.08 and 3.19 (×2) Å."}, {"method": "r²SCAN+rVV10, roughly, in the small cell", "above_the_lowest_eV": 0.4, "net_spin_μB": 4, "structure": "One Cr lies 1.18 Å beyond the sheet's outer plane of atoms, in line with a site of Zr along the normal, with 3 S at 2.38 and 2.40 (×2) Å and 1 Zr at 2.82 Å."}, {"method": "r²SCAN+rVV10, roughly, in the small cell", "above_the_lowest_eV": 1.22, "net_spin_μB": 0, "structure": "One Cr lies 0.57 Å beyond the sheet's outer plane of atoms, in line with a site of S on the sheet's far side along the normal, with 3 S at 2.22 Å and 3 Zr at 2.86 Å."}, {"method": "r²SCAN+rVV10, roughly, in the small cell", "above_the_lowest_eV": 1.98, "net_spin_μB": 0, "structure": "One Cr lies 0.71 Å beyond the sheet's outer plane of atoms, in line with a site of Zr along the normal, with 3 S at 2.23 Å and 1 Zr at 2.37 Å."}], "run_times": ["r²SCAN+rVV10 single point in our DFT code (36 atoms): 11 s on 4 vCPUs (AMD EPYC).", "r²SCAN+rVV10 rough relaxations of the search, up to eight in turn, in our DFT code, 18 runs (37 atoms): 132 to 1,547 s each on 4 vCPUs (AMD EPYC 9755).", "relaxations with a learned potential, and not DFT (37 atoms): 4 s on one shared H100.", "r²SCAN+rVV10 single point in our DFT code, 7 runs (108 to 109 atoms): 29 to 177 s each on 16 vCPUs (AMD EPYC, AMD EPYC 9755).", "r²SCAN+rVV10 relaxation in our DFT code, 12 runs (109 atoms): 151 to 395 s each on 16 vCPUs (AMD EPYC 9755, Intel Xeon 6975P-C).", "HSE06 single point in our DFT code (108 atoms): 15 s on one H200.", "HSE06 relaxation in our DFT code, 10 runs (109 atoms): 15 to 32 s each on one H100.", "HSE06 search for a lower electronic state in our DFT code, 5 runs (109 atoms): 35 to 70 s each on one H100.", "r²SCAN+rVV10 search for a lower electronic state in our DFT code, 5 runs (109 atoms): 356 to 785 s each on 16 vCPUs (AMD EPYC 9755, Intel Xeon 6975P-C, Intel Xeon Platinum 8259CL).", "screened hybrid single point in our DFT code (108 atoms): 24 s on one H100.", "screened hybrid single point with a search for a lower electronic state in our DFT code, 5 runs (109 atoms): 81 to 135 s each on one H100.", "rev-vdW-DF2 single point in our DFT code (108 atoms): 21 s on 16 vCPUs (AMD EPYC).", "rev-vdW-DF2 relaxation with a search for a lower electronic state in our DFT code, 5 runs (109 atoms): 241 to 667 s each on 16 vCPUs (AMD EPYC 9755, Intel Xeon 6975P-C).", "r²SCAN+rVV10 spin–orbit single point in our DFT code (108 atoms): 16 s on one H200.", "r²SCAN+rVV10 spin–orbit single point with a search for a lower electronic state in our DFT code, 5 runs (109 atoms): 27 to 51 s each on one H100."]}